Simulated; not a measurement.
{"formula": "LiAcPt2In", "space_group": "I-4m2", "property": "plasma frequency and Fermi velocity", "method": {"name": "r²SCAN", "program": "The DFT code and BoltzTraP2 26.3.1", "known_error": "In our tests on 28 metals, its plasma frequencies missed the measured ones by 13% in the median and were mostly too high, most of all in the magnets Fe and FeSn, at 1.7 and 2.6 times the measured."}, "notes": ["BoltzTraP2 interpolated the bands from 180 irreducible k-points. The sums over the Fermi surface are at 300 K, without spin–orbit coupling. The plasma frequency is Drude's, unscreened. All electrons are taken to have one mean free path λ, which isn't calculated. Correlations that make electrons heavier are left out."], "structure": {"cell": {"a": 4.136, "c": 12.697}, "sites": [["Li", "2a", 0, 0, 0], ["Ac", "2c", 0, 0.5, 0.25], ["Pt", "4f", 0, 0.5, 0.6418], ["In", "2b", 0, 0, 0.5]], "relaxed_in": "r²SCAN", "starting_structure": "a calculated one from the Alexandria database"}, "values": {"plasma_frequency_eV": 4.36, "rms_fermi_velocity_1e5_m_per_s": 6.83, "resistivity_times_mean_free_path_1e-16_ohm_m2": 18.3, "lowest_plasma_frequency_eV": 4.13, "highest_plasma_frequency_eV": 4.79, "resistivity_times_mean_free_path_along_best_axis_1e-16_ohm_m2": 16.0, "resistivity_times_mean_free_path_along_worst_axis_1e-16_ohm_m2": 19.6}, "ground_state": {"method": "r²SCAN", "program": "dft", "energy_above_hull_meV_per_atom": 0, "magnetic_order": "none"}, "notes_on_the_results": {"notes": ["The plasma frequency is 4.13 eV in the ab plane and 4.79 along c, with a root mean square of 4.36. On their own k-mesh, these sums have 0.34 states per eV and atom at the Fermi level.", "The resistivity times λ is 19.6 × 10⁻¹⁶ Ω m² in the ab plane and 16.0 along c, with a harmonic mean of 18.3."]}, "run_times": {"this_property": ["r²SCAN single point with band energies, 3 runs (5 atoms, 400 k-points): from 27 s (bands at 87 k-points) to 54 s (bands at 180 k-points) on 4 vCPUs (Intel Xeon), summing to 2.2 min.", "BoltzTraP2, band interpolation and Boltzmann transport, 2 runs (5 atoms, 4 bands): 9 s (180 irreducible k-points) and 10 s (87 irreducible k-points) on 4 vCPUs (Intel Xeon).", "Together these used 10 vCPU-minutes."]}}